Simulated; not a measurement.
{"formula": "BaBi2O4", "space_group": "R-3m", "property": "electronic permittivity and Born charges", "method": {"name": "HSE06 perturbation theory, with the ions held, on the structure from r²SCAN+rVV10", "program": "dft", "known_error": "In our tests of HSE06 on 19 crystals without moments, the electronic permittivity was typically 2% from the measured one, and at worst 35% too low."}, "notes": ["The indices and the reflectance, at normal incidence, hold well below the gap and above the vibrations, and the polarisability is by Clausius and Mossotti's relation. A single permittivity is a mean over directions, and the single index and the reflectance follow from the mean electronic permittivity. The principal indices are listed lowest first, and the birefringence is their spread.", "Tensors have x along a and y in the plane of a and b, and a Born tensor is that of the atom at its site's listed position, with a row for each direction of the field. An element's sites are numbered in the structure's order.", "The structure's stability wasn't tested in HSE06.", "The values leave out spin–orbit coupling.", "The remaining notes are on the crystal's structure and ground state.", "Without spin–orbit coupling, a wide gap in r²SCAN+rVV10 of an oxide of Bi is typically within about 10% of the measured edge of absorption."], "structure": {"cell": {"a": 4.024, "c": 30.299}, "sites": [["Ba", "3a", 0, 0, 0], ["Bi", "6c", 0, 0, 0.2242], ["O", "6c", 0, 0, 0.1093], ["O", "6c", 0, 0, 0.2907]], "relaxed_in": "r²SCAN+rVV10", "starting_structure": "a calculated one from the Alexandria database"}, "values": {"electronic_permittivity": 4.39, "refractive_index": 2.09, "principal_refractive_indices": [1.961, 2.158, 2.158], "birefringence": 0.197, "reflectance_below_the_gap": 0.125, "electronic_polarisability_Å3_per_formula_unit": 17.9, "electronic_permittivity_tensor": [[4.66, 0, 0], [0, 4.66, 0], [0, 0, 3.85]], "born_charges_e": [{"site": "Ba", "mean": 2.74, "tensor": [[2.64, 0, 0], [0, 2.64, 0], [0, 0, 2.95]]}, {"site": "Bi", "mean": 3.28, "tensor": [[3.47, 0, 0], [0, 3.47, 0], [0, 0, 2.89]]}, {"site": "O1", "mean": -2.55, "tensor": [[-3.2, 0, 0], [0, -3.2, 0], [0, 0, -1.26]]}, {"site": "O2", "mean": -2.1, "tensor": [[-1.6, 0, 0], [0, -1.6, 0], [0, 0, -3.1]]}]}, "ground_state": {"method": "r²SCAN+rVV10", "program": "dft", "energy_above_hull_meV_per_atom": 96, "magnetic_order": "none"}, "notes_on_the_results": {"notes": ["The remaining notes are on the crystal's structure and ground state.", "The crystal lies 96 meV per atom above another structure of this formula, one built by analogy with a form of SrBi₂O₄, in space group C2/m."]}, "run_times": {"this_property": ["HSE06 single point (7 atoms, 49 k-points): 7 s on 16 vCPUs (AMD EPYC).", "HSE06 DFPT permittivity and Born charges with their ground state (7 atoms, 49 k-points, further k-points of its own for the field's response): 25 s on 16 vCPUs (AMD EPYC).", "Together these used 8.5 vCPU-minutes."]}}